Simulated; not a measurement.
{"formula": "Ba2PtAu3Sb4", "space_group": "P-4m2", "property": "optical response and colour of a metal", "method": {"name": "r²SCAN+rVV10", "program": "dft", "known_error": "In our tests on 21 metals, its reflectance near 633 nm missed the measured one by 4 percentage points in the median, but by 19 to 28 in copper, TiN and AuAl₂, and in an earlier test by 38 in VN."}, "notes": ["The spectrum is that of independent particles, without local fields or spin–orbit coupling. The free electrons' damping isn't calculated, but taken as 0.1 eV. The transitions between bands are smeared by 0.1 eV, and their lifetimes, which would smooth peaks and dips, are left out.", "A reflectance is a flat surface's at normal incidence, and the colour is that of its mirror reflection in daylight. They and ε are means over polarisations. The film is free-standing and has that mean ε, and the sunlight is AM1.5G. The sphere is far smaller than the wavelength, and a value for a range is a mean over photon energy. The dip is the lowest clear local minimum from 390 to 750 nm, and its place is only rough.", "r²SCAN+rVV10 puts the filled d bands of Au too high, so any transitions from them begin too low, in a true metal by some tenths of an eV.", "The lowest plasmon is taken as the first energy at which ε₁ rises through zero with an ε₂ under 2, or under 5 if that zero is sharp. The strongest peak of energy loss can lie far higher. Over 8 eV ε₁ often grazes zero, so the plasmon can be many eV wide, and another zero could have counted. Its energy hasn't been tested against measurement."], "values": {"unscreened_plasma_energy_of_free_electrons_eV": 3.97, "least_unscreened_plasma_energy_over_polarisations_eV": 2.45, "polarisation_of_plasmon_and_onset": "across c", "lowest_plasmon_eV": 11.51, "interband_onset_eV": null, "reflectance_percent": {"450 nm": 47, "550 nm": 48, "633 nm": 48, "650 nm": 46}, "permittivity_at_633_nm": {"ε1": 2.4, "ε2": 15}, "dip_in_reflectance": {"wavelength_nm": 690, "reflectance_percent": 44}, "interband_ε2": {"0.5 eV": 83, "0.75 eV": 47, "1 eV": 27, "1.25 eV": 12, "1.5 eV": 10, "2 eV": 15, "3 eV": 11, "5 eV": 8.0}, "colour_CIELAB": {"L*": 75, "a*": 0, "b*": 1, "C*": 1}, "sunlight_absorbed_by_an_opaque_piece_percent": 43, "daylight_through_a_10_nm_film_percent": 31, "width_of_hyperbolic_range_eV": 0.0, "absorption_of_a_small_sphere_in_water_um2_per_um3": {"400 to 700 nm": 19, "700 to 1350 nm": 8.5}, "mean_interband_ε2_from_800_to_2500_nm": 32}, "structure": {"cell": {"a": 4.88, "c": 10.836}, "sites": [["Ba", "2g", 0, 0.5, 0.24], ["Pt", "1a", 0, 0, 0], ["Au", "1b", 0.5, 0.5, 0], ["Au", "2g", 0, 0.5, 0.6317], ["Sb", "1c", 0.5, 0.5, 0.5], ["Sb", "1d", 0, 0, 0.5], ["Sb", "2g", 0, 0.5, 0.8817]], "relaxed_in": "r²SCAN+rVV10", "starting_structure": "a calculated one from the Alexandria database"}, "ground_state": {"method": "r²SCAN+rVV10", "program": "dft", "energy_above_hull_meV_per_atom": 110, "magnetic_order": "none"}, "notes_on_the_results": {"notes": ["The free electrons' plasma energy is 3.97 eV (4.5 across c and 2.5 along c). The plasmon is given for light polarised across c, where the crystal conducts best. With the transitions between bands, the lowest plasmon lies at 11.51 eV, where that polarisation's ε₁ rises through zero and ε₂, with the free electrons' part, is 1.2.", "Up to 8 eV, the mean ε₂ of the transitions between bands has a local peak of 15 at 2.0 eV. For light polarised across c, the ε₂ of the transitions between bands is already over 1 at 0.3 eV, the lowest energy that is looked at, so no onset is given. A clear window, in which it stays under 1 just above the plasmon, is looked for only where the plasmon lies under 5 eV.", "At 633 nm, by axis, ε is −1.5 + 16i across c and 10 + 12i along c. Depending on the polarisation, it reflects 52% across c and 40% along c, a contrast of 12 points.", "The absorption of a small sphere of it in water has no strong, clear peak between 0.5 and 5 eV, but rises to 61 μm² per μm³ by 5 eV. The sphere's plasmon needs ε₁ near −3.5 and a small ε₂.", "From 1.41 eV to 3.35 eV, ε₁ is negative for one polarisation and positive for another, and that is the widest of several such stretches. But to count as hyperbolic it has to be larger in size than ε₂ in both, and no such range is 0.05 eV wide. Within that stretch it comes nearest at 1.54 eV, where ε is −7.5 + 12i across c and 4.0 + 6.5i along c."]}, "run_times": {"this_property": ["r²SCAN+rVV10 single point with independent-particle optics (10 atoms, 256 k-points, 128-point k-mesh for the optics, 166 bands, k·p interpolation between the k-points): 3.0 min on 4 vCPUs (Intel Xeon)."]}}